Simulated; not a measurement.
{"formula": "MnRh5Ir2", "space_group": "I4/mmm", "property": "relaxed structure and formation energy", "method": {"name": "r²SCAN", "program": "dft", "known_error": "On magnetic metals in our tests, it missed measured formation enthalpies by 0.08 eV per atom and volumes by 2% on average. Its competing phases and elements may have used any of our builds. Put on one zero, their energies agreed within 0.13 meV per atom in nine of ten, but about one magnetic run in fifty ended in another state."}, "notes": ["A learned potential took the relaxation's first steps, and DFT finished it. No distortion of lower symmetry was looked for, except any that an order of spins or orbitals brings, so the crystal may be unstable against one.", "The values with spin–orbit coupling rest on a further run, with no atom moved and the spins started along c. All the others leave it out.", "The hull is built from a list of measured and predicted phases of these elements, in the same method. Most of those were relaxed by a learned potential and then loosely by DFT, which in a few left the potential's cell as it was.", "In our tests the cohesive energies of 22 transition metals missed by 0.4 eV per atom on average, and a compound carries its elements' errors in proportion.", "The states at the Fermi level are averaged over about 0.1 eV.", "A label such as Rh1 counts that element's sites, in the structure's order.", "The formation energy is relative to antiferromagnetic δ-Mn (lower in r²SCAN than its usual form), fcc Rh and fcc Ir.", "Our list of phases has no other structure of this formula, so none was compared.", "r²SCAN can give a metal moments that are too large, or that the real one lacks, and can choose the wrong order."], "values": {"formation_energy_eV_per_atom": -0.12, "energy_above_hull_meV_per_atom": 14, "cohesive_energy_eV_per_atom": 5.7, "band_gap_eV": 0.0, "states_at_fermi_level_per_eV_per_atom": 0.91, "unenhanced_sommerfeld_coefficient_mJ_per_K2_per_mol_of_atoms": 2.14, "density_g_per_cm3": 14.27, "volume_Å3_per_atom": 13.87, "magnetic_order": "ferromagnetic", "kind_of_order_is_decided_in_this_method": true, "net_moment_μB_per_formula_unit": 3.09, "formation_energy_with_spin_orbit_eV_per_atom": -0.126, "band_gap_with_spin_orbit_eV": 0.0, "states_at_fermi_level_with_spin_orbit_per_eV_per_atom": 0.95, "dimensions_of_bonding": 3, "is_polar": false, "nearest_neighbours_Å": {"Rh–Ir": 2.67, "Mn–Rh": 2.69}, "neighbours": {"Mn": "12 Rh (4 at 2.69 and 8 at 2.72 Å) [cuboctahedron]", "Rh1": "4 Mn at 2.69 Å and 8 Rh at 2.72 Å [cuboctahedron]", "Rh2": "4 Ir (2 at 2.67 and 2 at 2.69 Å), 6 Rh (4 at 2.69 and 2 at 2.72 Å) and 2 Mn at 2.72 Å [cuboctahedron]", "Ir": "8 Rh (4 at 2.67 and 4 at 2.69 Å) and 4 Ir at 2.69 Å [cuboctahedron]"}, "shortest_distances_of_other_pairs_Å": {"Mn–Mn": 3.8, "Mn–Ir": 3.85}, "lowest_mixture_of_other_formulas": [{"formula": "Rh2Ir", "space_group": "Immm", "share_of_atoms": 0.5, "formation_energy_eV_per_atom": -0.025, "structure_is_from": "Alexandria"}, {"formula": "MnRh7", "space_group": "Fm-3m", "share_of_atoms": 0.333, "formation_energy_eV_per_atom": -0.129, "structure_is_by_analogy": true}, {"formula": "MnIr", "space_group": "P4/mmm", "share_of_atoms": 0.167, "formation_energy_eV_per_atom": -0.471, "structure_is_by_analogy": true}], "energy_above_that_mixture_meV_per_atom": 14}, "structure": {"cell": {"a": 3.804, "c": 15.339}, "sites": [["Mn", "2a", 0, 0, 0], ["Rh", "2b", 0, 0, 0.5], ["Rh", "8g", 0, 0.5, 0.1266], ["Ir", "4e", 0, 0, 0.2508]], "relaxed_in": "r²SCAN", "before_relaxation": {"source": "a calculated one from the Alexandria database", "space_group": "I4/mmm", "cell": {"a": 3.834, "c": 15.402}, "sites": [["Mn", "2a", 0, 0, 0], ["Rh", "2b", 0, 0, 0.5], ["Rh", "8g", 0, 0.5, 0.1256], ["Ir", "4e", 0, 0, 0.251]]}}, "run_times": {"relaxation_and_ground_state": ["The learned potential PET-OMat, first guess at the structure, which DFT may not use (8 atoms): 10 s on 4 vCPUs (AMD EPYC).", "r²SCAN single point (8 atoms, 72 k-points, spin-polarised): 18 s on 4 vCPUs (AMD EPYC).", "r²SCAN relaxation, 3 runs (spin-polarised): from 13 s (8 atoms, 400 k-points, 5 steps) to 70 s (32 atoms, 196 k-points, 4 steps) on 16 vCPUs (AMD EPYC), summing to 1.8 min.", "r²SCAN single point, 5 runs (spin-polarised): from 11 s (16 atoms, 200 k-points, light settings) to 55 s (32 atoms, 196 k-points) on 16 vCPUs (AMD EPYC), summing to 2.2 min.", "r²SCAN single point, 5 runs (spin-polarised): from 13 s (8 atoms, 400 k-points, light settings) to 24 s (8 atoms, 784 k-points) on 4 vCPUs (AMD EPYC), summing to 98 s.", "r²SCAN single point with band energies (8 atoms, 784 k-points, bands at 172 k-points, spin-polarised): 17 s on 16 vCPUs (AMD EPYC).", "r²SCAN single point with density of states (8 atoms, 243 k-points, 1,944-point k-mesh for the density of states, spin-polarised): 14 s on 16 vCPUs (AMD EPYC).", "r²SCAN+SOC single point with density of states (8 atoms, 243 k-points, 1,944-point k-mesh for the density of states): 34 s on 16 vCPUs (AMD EPYC).", "Together these used 89 vCPU-minutes."]}}